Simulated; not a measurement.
{"formula": "Fe5Pt6Cu", "space_group": "Cmmm", "property": "magnetic ground state among collinear orders", "method": {"name": "r²SCAN", "program": "dft", "known_error": "On metals of V to Ni other than oxides and halides in our tests, it told rightly whether a magnet has a net moment or is an antiferromagnet in 82 of 96, made strong magnets' net moments 14% too large on average, and gave moments to 13 of 22 that have no magnetic order. Its competing phases and elements may have used any of our builds. Put on one zero, their energies agreed within 0.13 meV per atom in nine of ten, but about one magnetic run in fifty ended in another state."}, "notes": ["The moments are spins alone, and a site's is that within a sphere whose radius is about 0.4 of its atom's shortest bond.", "A label such as Fe1 counts that element's sites, in the structure's order.", "The values with spin–orbit coupling rest on a further run, with no atom moved and the spins started along c. All the others leave it out.", "Moments that are too large can reverse the polarisation's sign, as they do in iron.", "r²SCAN puts the magnetic metals Cr, Fe and Co too low in energy beside many of their compounds, so one that has been made can seem unstable, most of all where that element is among its competing phases.", "In our tests r²SCAN made most magnetic metals' net moments too large, a few by over half. A weak moment can be several times too large, and even a large one may not be real."], "caution": "Some of these results are doubtful; see the notes after them.", "structure": {"cell": {"a": 3.914, "b": 11.699, "c": 7.286}, "sites": [["Fe", "2a", 0, 0, 0], ["Fe", "4i", 0, 0.326, 0], ["Fe", "4j", 0, 0.3403, 0.5], ["Pt", "4l", 0, 0.5, 0.2448], ["Pt", "8n", 0, 0.1672, 0.2568], ["Cu", "2d", 0, 0, 0.5]], "relaxed_in": "r²SCAN", "starting_structure": "a calculated one from the Alexandria database"}, "values": {"magnetic_order": "ferromagnetic", "kind_of_order_is_decided_in_this_method": true, "net_moment_μB_per_formula_unit": 18.8, "magnetisation_T": 1.31, "site_moments_μB": {"Fe1": 3.37, "Fe2": 3.28, "Fe3": 3.42, "Pt1": 0.42, "Pt2": 0.42, "Cu": 0.07}, "spin_polarisation_at_fermi_level_percent": -45, "with_spin_orbit": {"sizes_of_spin_moments_μB": {"Fe": {"from": 3.3, "to": 3.43}, "Pt": 0.43}, "net_spin_moment_μB_per_formula_unit": 18.93}, "without_it_on_the_same_k_points": {"sizes_of_spin_moments_μB": {"Fe": {"from": 3.31, "to": 3.44}, "Pt": 0.43}, "net_spin_moment_μB_per_formula_unit": 19.05}, "list_of_orders": [{"order": "parallel spins", "energy_meV_per_magnetic_atom": 0}, {"order": "spins opposed in none of the Fe2–Fe2 pairs at 2.64 Å, none of the Fe3–Fe3 pairs at 2.88 Å and half of the Fe2–Fe3 pairs at 3.64 Å", "energy_meV_per_magnetic_atom": 37}, {"order": "spins opposed in half of the Fe2–Fe2 pairs at 2.64 Å, half of the Fe3–Fe3 pairs at 2.88 Å and none of the Fe2–Fe3 pairs at 3.64 Å", "energy_meV_per_magnetic_atom": 50}, {"order": "spins opposed in all of the Fe2–Fe2 pairs at 2.64 Å, all of the Fe3–Fe3 pairs at 2.88 Å and all of the Fe2–Fe3 pairs at 3.64 Å", "energy_meV_per_magnetic_atom": 59}]}, "ground_state": {"method": "r²SCAN", "program": "dft", "energy_above_hull_meV_per_atom": 13}, "notes_on_the_results": {"notes": ["By their coarse meshes of k-points, the list's energies can be several meV off.", "The polarisation is averaged over about 0.1 eV, and is negative since it favours the minority spin.", "This is the lowest state found from 29 collinear starts. The list's distances and energies, per Fe, are from rougher runs with fewer k-points, on the structure relaxed from parallel spins. With the two compared states relaxed and with the full k-points, the best other state (spins opposed in all of the Fe2–Fe2 pairs at 2.64 Å, all of Fe3–Fe3 at 2.88 Å and all of Fe2–Fe3 at 3.64 Å) lies 32 meV per Fe higher. The list leaves out further states, from +51 up.", "The best other state, which lay at +59 meV per Fe in the rougher runs, has relaxed into a structure that differs from the ground state's by a strain of up to 1.5% and shifts of up to 0.08 Å. A start with parallel spins that is relaxed from there reaches no clearly lower form."]}}